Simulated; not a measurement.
{"formula": "CaFe2Ge3", "space_group": "Cmcm", "property": "magnetic ordering temperature, exchange couplings and magnons", "method": {"name": "r²SCAN linear response, with a classical Monte Carlo", "program": "The DFT code and UppASD 6.0.2"}, "notes": ["The spins are turned slightly, with all the electrons free to relax, and the energy is mapped on E = −Σ J e·e over pairs of unit vectors, so a positive J favours parallel spins.", "The Curie–Weiss temperature is much rougher than an ordering temperature, and can have the wrong sign where couplings compete.", "A coupling's neighbours are the number of such pairs that an atom of its first site has, on average.", "The remaining notes are on the crystal's structure and ground state.", "r²SCAN puts the magnetic metals Cr, Fe and Co too low in energy beside many of their compounds, so one that has been made can seem unstable, most of all where that element is among its competing phases.", "r²SCAN can give a metal moments that are too large, or that the real one lacks, and can choose the wrong order."], "caution": "Some of these results are doubtful; see the notes after them.", "values": {"neel_temperature_K": 1030, "mean_field_temperature_K": 1440, "curie_weiss_temperature_K": 226, "model_keeps_the_order": true, "magnon_bandwidth_meV": 588, "fastest_magnon_speed_km_per_s": 95, "slowest_magnon_speed_km_per_s": 72, "mean_spins_with_what_they_induce_μB": {"Fe": 2.02}, "chief_couplings": [{"pair": "Fe–Fe", "distance_Å": 2.63, "neighbours": 2, "spins": "parallel", "J_meV": 100.7}, {"pair": "Fe–Fe", "distance_Å": 3.93, "neighbours": 2, "spins": "opposed", "J_meV": -34.7}, {"pair": "Fe–Fe", "distance_Å": 4.01, "neighbours": 1, "spins": "opposed", "J_meV": -46.7}, {"pair": "Fe–Fe", "distance_Å": 4.73, "neighbours": 4, "spins": "opposed", "J_meV": -8.8}, {"pair": "Fe–Fe", "distance_Å": 4.8, "neighbours": 2, "spins": "opposed", "J_meV": 9.2}, {"pair": "Fe–Fe", "distance_Å": 6.84, "neighbours": 4, "spins": "parallel", "J_meV": 5.2}, {"pair": "Fe–Fe", "distance_Å": 6.84, "neighbours": 4, "spins": "parallel", "J_meV": 0.8}]}, "structure": {"cell": {"a": 10.09, "b": 7.588, "c": 5.262}, "sites": [["Ca", "4c", 0, 0.1638, 0.25], ["Fe", "8e", 0.3013, 0, 0], ["Ge", "4c", 0, 0.5645, 0.25], ["Ge", "8g", 0.178, 0.7943, 0.25]], "relaxed_in": "r²SCAN", "starting_structure": "a calculated one from the Alexandria database"}, "ground_state": {"method": "r²SCAN", "program": "dft", "energy_above_hull_meV_per_atom": 167, "magnetic_order": "antiferromagnetic"}, "notes_on_the_results": {"notes": ["In this calculation it is a metal.", "All of one atom's couplings add up to: Fe +373 meV. In such a sum each counts as positive where it favours this order. The model fades them out between 12 and 24 Å, and each sum is of the faded ones, though the chief couplings are given whole. In the model, parallel spins lie 157 meV per spin above this order, with the structure held.", "In the model this order is stable against every small turn, so no spiral, canting or other order lies lower.", "The magnons are from linear spin-wave theory without anisotropy. The higher magnons would be broadened by the electrons' spin flips.", "The response is on a k-mesh of 512 points, with a smearing of 0.1 eV.", "A metal's distant couplings converge slowly. In our test on 142 metals of up to 16 atoms, by the force theorem, a k-mesh 1.5 times as fine, with the couplings faded out by 36 Å, changed the mean-field temperature by a median 1%. It changed those stiffnesses and magnon speeds that we would give as values by a median 3%, and one in ten by over 14%, and it reversed the order's stability against small turns in 9 of the metals."]}, "run_times": {"this_property": ["r²SCAN single point (12 atoms, 105 k-points, spin-polarised, light settings): 34 s on 4 vCPUs (Intel Xeon).", "r²SCAN single point with exchange couplings (12 atoms, 512 k-points, spin-polarised): 8.0 min on 16 vCPUs (Intel Xeon).", "UppASD, classical Heisenberg Monte Carlo temperature scan with the model's ground state and spin waves (4 spins and 2,260 couplings per cell, supercells of some thousands of spins): 4.3 min on 4 vCPUs (Intel Xeon).", "Together these used 2.4 vCPU-hours."]}}